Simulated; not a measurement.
{"material": "amorphous TiO₂", "defect": "Os in place of Ti", "method": "These results are calculated by density functional theory, in the hybrid HSE06 unless a key names another functional. The film is modelled by 6 periodic cells, with no surface, which were chosen from 8 for a low energy and a wide gap. First the learned potential PET-MAD-S 1.6 quenched them from the melt at about 50 K/ps, with springs to keep hot anions from pairing. r²SCAN then aged each by keeping whichever of over 100 local disturbances lowered it, and r²SCAN+rVV10 relaxed it to zero stress. Plain r²SCAN then relaxed its atoms once more. Each site is a random Ti atom of a cell. The film only relaxes about the defect, and isn't melted or annealed with it, so an impurity that was there during growth may be bonded otherwise. Our plane-wave PAW DFT code relaxed each charge at fixed volume and spin, first in r²SCAN (500 eV) from distorted starts and from the neighbouring charges' structures, and then in HSE06 (450 eV) from the best of those, at Γ. Spin–orbit coupling and zero-point motion are left out. Charged cells have Kumagai and Oba's correction, and vertical levels that of Gake et al., both in our own code, with the film's dielectric constants from perturbation theory in r²SCAN, at Γ in one to three of its cells.", "known_error": "In our tests, mostly on vacancies, H and main-group guests in oxides and nitrides, a site's thermodynamic level in HSE06 moved by 0.05 eV in VASP at the same structures (root mean square), by 0.2 in a cell four times as large, and by 0.2 with 60% more starts, which moved a mean of six sites by 0.1. Most hardly moved, and a few by 1 eV or more. Those starts moved HSE06's vertical levels by 0.4 eV, and formation energies in both HSE06 and r²SCAN by 0.2, apart from two sites in Si₃N₄. Where we compared them, HSE06's gaps of such cells lay from about 1.5 eV under measured ones (SiO₂ and AlN) to about 1 over (Nb₂O₅), so whether a level near an edge is in a real film's gap isn't settled.", "check_against_measurements": "In HSE06, eleven vertical levels in amorphous oxides were 0.9 eV from measured absorption, photoemission and detrapping energies (root mean square), which misses our bar of 0.6, though an absorption also has the attraction that these leave out. The error in a change was 1.2 eV, against 2.1 for predicting none. HSE06's thermodynamic levels in two silicate glasses failed against redox potentials in melts: under 80% of pairs were in order, and changes were worse than predicting none. A melt compensates each charge and these cells don't, and the errors follow the defect's charge, by about 1 eV for each unit.", "definitions": "A level is the Fermi level at which two relaxed charges are equal in energy, whatever barrier lies between them. A vertical level keeps the atoms of its first charge, and has no attraction between electron and hole. Each method's edges are its own highest filled and lowest empty levels of the same cell with nothing added. They can be tail states, and they and the film's own traps can lie on the miscoordinated atoms that a fast quench leaves. U is the level at which a charge gains an electron less that at which it loses one. It is given only at sites where every carrier is on or beside the defect, and the spin on the Os changes in both steps with no bond between anions made or broken, so its mean needn't be the difference of the mean levels. A carrier counts as spread if under about half of it lies in a sphere of 15 atoms' volume. So small a cell can't hold a shallow, hydrogen-like state. A state with no unpaired electron is spin-restricted. Each method has its own state of each charge, which is the lowest that it found, except that one with a spread carrier has to be 0.7 eV lower to count, and one with a carrier trapped elsewhere 0.5 eV. Charges that weren't tried can be lower, as the film itself can trap further carriers. A bond is any contact within 0.45 Å of the covalent radii's sum that no third atom bridges at over 80°. Formation energies have the Fermi level at the method's own valence edge, and exchange atoms with hcp Os and ω-Ti. They leave out what the glass itself gained, where undoing the defect shows a gain. If the Os held all the change, its formal valence would be the charge plus 4. An atom's spin or share is that in its Voronoi cell.", "charges_tried": ["+2", "+1", "0", "−1", "−2"], "site": "4 of 6", "place_angstrom": [10.11, 10.49, 5.02], "bonds_of_the_Ti_that_was_there_in_r2scan": "O at 1.79, O at 1.90, O at 1.92, O at 1.95, O at 2.01, O at 2.25 Å", "the_host_cells_atoms_by_number_of_bonds_in_r2scan": {"O": {"2": 16, "3": 46, "4": 10}, "Ti": {"4": 2, "5": 7, "6": 22, "7": 5}}, "structure_before_relaxing_made_from_the_r2scan_host": {"lattice_angstrom": [[10.589, 0.21, 0.247], [0.209, 10.843, 0.093], [0.248, 0.098, 10.787]], "positions_angstrom": {"O1": [4.36, 4.48, 0.69], "O2": [4.4, 3.55, 3.91], "O3": [6.6, 5.68, 9.8], "O4": [8.26, 1.69, 6.59], "O5": [0.23, 1.23, 9.55], "O6": [7.53, 3.65, 0.26], "O7": [5.27, 7.75, 9.95], "O8": [6.3, 8.4, 4.4], "O9": [2.71, 1.0, 9.96], "O10": [9.65, 1.86, 1.42], "O11": [5.15, 6.38, 3.42], "O12": [9.17, 4.1, 5.79], "O13": [9.73, 1.47, 4.36], "O14": [2.16, 7.64, 7.29], "O15": [6.7, 1.44, 4.33], "O16": [5.92, 8.26, 1.43], "O17": [1.65, 4.91, 0.65], "O18": [1.21, 3.0, 5.16], "O19": [9.97, 8.36, 7.82], "O20": [5.02, 11.01, 8.32], "O21": [1.53, 2.36, 2.55], "O22": [9.52, 4.67, 0.93], "O23": [6.15, 6.33, 6.13], "O24": [5.36, 10.74, 5.59], "O25": [3.48, 8.51, 4.7], "O26": [8.58, 3.46, 3.26], "O27": [1.55, 10.95, 1.4], "O28": [8.72, 2.81, 9.04], "O29": [8.7, 8.13, 2.75], "O30": [2.65, 4.91, 3.05], "O31": [4.94, 8.17, 7.07], "O32": [1.84, 6.01, 9.26], "O33": [10.25, 10.26, 3.14], "O34": [4.23, 5.68, 8.46], "O35": [10.91, 2.48, 7.53], "O36": [5.1, 2.55, 6.89], "O37": [10.17, 9.68, 0.49], "O38": [9.34, 7.13, 9.93], "O39": [0.26, 6.91, 0.8], "O40": [6.67, 3.71, 5.25], "O41": [6.74, 1.2, 0.63], "O42": [2.88, 9.31, 10.65], "O43": [2.73, 1.71, 7.47], "O44": [11.11, 8.79, 5.41], "O45": [5.82, 2.89, 9.52], "O46": [7.45, 5.16, 7.65], "O47": [3.3, 1.69, 4.91], "O48": [8.9, 10.67, 8.82], "O49": [8.42, 9.99, 5.31], "O50": [7.3, 6.3, 1.31], "O51": [4.2, 1.84, 1.37], "O52": [4.95, 10.31, 0.23], "O53": [2.67, 10.22, 6.71], "O54": [0.58, 3.67, 9.79], "O55": [10.02, 5.3, 8.28], "O56": [1.89, 4.13, 7.5], "O57": [6.98, 10.3, 2.7], "O58": [10.8, 6.26, 3.55], "O59": [3.26, 3.32, 9.47], "O60": [7.68, 5.84, 3.73], "O61": [0.97, 5.72, 5.89], "O62": [1.43, 8.18, 2.59], "O63": [10.82, 11.07, 6.74], "O64": [1.62, 10.93, 4.31], "O65": [6.15, 3.85, 2.23], "O66": [8.93, 6.74, 6.02], "O67": [0.88, 9.55, 8.85], "O68": [3.35, 6.85, 1.35], "O69": [7.35, 7.69, 8.48], "O70": [3.64, 5.91, 5.79], "O71": [7.95, 9.17, 10.67], "O72": [3.68, 9.83, 2.31], "Ti73": [6.67, 10.25, 0.93], "Ti74": [4.72, 7.19, 5.14], "Ti75": [4.5, 4.93, 2.55], "Ti76": [3.33, 4.97, 10.17], "Ti77": [9.33, 1.34, 7.91], "Ti78": [10.54, 7.0, 5.12], "Ti79": [0.19, 1.1, 2.45], "Ti80": [3.29, 0.39, 0.86], "Ti81": [7.06, 7.41, 10.6], "Ti82": [7.59, 5.26, 5.56], "Ti83": [10.26, 8.7, 2.05], "Ti84": [9.67, 3.01, 10.75], "Ti85": [5.87, 6.61, 8.03], "Ti86": [2.47, 3.14, 3.86], "Ti87": [4.48, 9.92, 6.96], "Ti88": [1.69, 1.22, 5.97], "Ti89": [2.62, 5.83, 7.33], "Ti90": [1.63, 6.22, 1.99], "Ti91": [8.24, 2.57, 4.84], "Ti92": [4.11, 8.37, 0.59], "Ti93": [1.15, 9.03, 7.07], "Ti94": [7.24, 4.03, 9.18], "Ti95": [2.43, 9.41, 3.56], "Ti96": [5.74, 2.72, 0.76], "Ti97": [8.95, 6.79, 8.0], "Ti98": [1.48, 10.5, 10.35], "Ti99": [6.82, 10.24, 4.49], "Ti100": [10.8, 4.31, 6.84], "Ti101": [9.6, 9.2, 9.55], "Ti102": [10.9, 5.87, 10.48], "Ti103": [1.59, 2.42, 8.87], "Ti104": [5.2, 2.29, 5.07], "Ti105": [4.44, 1.93, 8.4], "Ti106": [7.01, 7.44, 2.92], "Ti107": [7.96, 4.62, 2.05], "Os108": [10.11, 10.49, 5.02]}}, "gap_in_hse06_ev": 4.23, "gap_in_r2scan_ev": 2.96, "levels": [{"charges": "+2/+1", "above_valence_edge_in_hse06_ev": 1.59, "below_conduction_edge_in_hse06_ev": 2.64, "above_valence_edge_in_r2scan_ev": 1.07}, {"charges": "+1/0", "above_valence_edge_in_hse06_ev": 2.65, "below_conduction_edge_in_hse06_ev": 1.59, "above_valence_edge_in_r2scan_ev": 2.01}, {"charges": "0/−1", "above_valence_edge_in_hse06_ev": 3.36, "below_conduction_edge_in_hse06_ev": 0.88, "above_valence_edge_in_r2scan_ev": 2.52}, {"charges": "−1/−2", "above_valence_edge_in_hse06_ev": 3.54, "below_conduction_edge_in_hse06_ev": 0.69, "above_valence_edge_in_r2scan_ev": 2.71}], "vertical_levels": [{"from_charge": "+2", "to_charge": "+1", "above_valence_edge_in_hse06_ev": 2.66, "below_conduction_edge_in_hse06_ev": 1.57}, {"from_charge": "+1", "to_charge": "+2", "above_valence_edge_in_hse06_ev": 0.63, "below_conduction_edge_in_hse06_ev": 3.6}, {"from_charge": "+1", "to_charge": "0", "above_valence_edge_in_hse06_ev": 3.38, "below_conduction_edge_in_hse06_ev": 0.85}, {"from_charge": "0", "to_charge": "+1", "above_valence_edge_in_hse06_ev": 1.88, "below_conduction_edge_in_hse06_ev": 2.36}, {"from_charge": "0", "to_charge": "−1", "above_valence_edge_in_hse06_ev": 4.04, "below_conduction_edge_in_hse06_ev": 0.19}, {"from_charge": "−1", "to_charge": "0", "above_valence_edge_in_hse06_ev": 2.63, "below_conduction_edge_in_hse06_ev": 1.61}, {"from_charge": "−2", "to_charge": "−1", "above_valence_edge_in_hse06_ev": 2.47, "below_conduction_edge_in_hse06_ev": 1.76}], "u_by_charge_in_hse06_ev": {"+1": 1.06, "0": 0.71, "−1": 0.18}, "states_in_hse06": [{"charge": "+2", "unpaired_electrons": 2, "carriers": "on or beside the defect", "lowest_of_the_charges_tried_at_fermi_levels": "below 1.59 eV", "formation_energy_in_r2scan_ev": 4.58, "correction_included_in_hse06_ev": 0.4, "bonds_of_the_added_Os": "O at 1.77, O at 1.82, O at 1.86, O at 1.91, O at 1.99, O at 2.08 Å", "atoms_with_most_spin": [{"atom": "Os108", "spin": 1.26}, {"atom": "O49", "spin": 0.19, "from_the_added_atom_angstrom": 1.8, "bonds": "Os at 1.77, Ti at 1.95 Å"}, {"atom": "O13", "spin": 0.12, "from_the_added_atom_angstrom": 1.9, "bonds": "Os at 1.91, Ti at 1.95, Ti at 2.03 Å"}, {"atom": "O44", "spin": 0.1, "from_the_added_atom_angstrom": 2.0, "bonds": "Ti at 1.90, Os at 1.99, Ti at 2.09 Å"}], "other_minima": [{"uncorrected_energy_over_this_in_hse06_ev": 0.33, "unpaired_electrons": 0}], "unpaired_electrons_tried_in_either_method": [0, 2], "starts": {"HSE06": 2, "r²SCAN": 10}, "largest_force_ev_per_angstrom": 0.049, "relaxed_positions_of_atoms_that_moved_over_0.15_angstrom": {"O24": [5.28, 10.59, 5.56], "O57": [6.77, 10.38, 2.74], "Ti104": [5.27, 2.43, 5.07]}}, {"charge": "+1", "unpaired_electrons": 3, "carriers": "on or beside the defect", "lowest_of_the_charges_tried_at_fermi_levels": "above 1.59 eV and below 2.65 eV", "formation_energy_in_r2scan_ev": 5.66, "correction_included_in_hse06_ev": 0.15, "bonds_of_the_added_Os": "O at 1.86, O at 1.91, O at 1.91, O at 1.95, O at 1.98, O at 2.01 Å", "atoms_with_most_spin": [{"atom": "Os108", "spin": 1.95}, {"atom": "O49", "spin": 0.26, "from_the_added_atom_angstrom": 1.9, "bonds": "Ti at 1.82, Os at 1.86 Å"}, {"atom": "O33", "spin": 0.17, "from_the_added_atom_angstrom": 1.9, "bonds": "Os at 1.91, Ti at 1.94, Ti at 2.10 Å"}, {"atom": "O63", "spin": 0.14, "from_the_added_atom_angstrom": 2.0, "bonds": "Os at 1.95, Ti at 2.12, Ti at 2.16, Ti at 2.19 Å"}], "other_minima": [{"uncorrected_energy_over_this_in_hse06_ev": 0.41, "unpaired_electrons": 1}], "unpaired_electrons_tried_in_either_method": [1, 3], "starts": {"HSE06": 2, "r²SCAN": 9}, "largest_force_ev_per_angstrom": 0.027, "relaxed_positions_of_atoms_that_moved_over_0.15_angstrom": {"Os108": [10.26, 10.52, 4.95]}}, {"charge": "0", "unpaired_electrons": 2, "carriers": "on or beside the defect", "lowest_of_the_charges_tried_at_fermi_levels": "above 2.65 eV and below 3.36 eV", "formation_energy_in_r2scan_ev": 7.67, "bonds_of_the_added_Os": "O at 1.88, O at 1.96, O at 1.97, O at 2.00, O at 2.03, O at 2.05 Å", "atoms_with_most_spin": [{"atom": "Os108", "spin": 1.37}, {"atom": "O49", "spin": 0.21, "from_the_added_atom_angstrom": 1.9, "bonds": "Ti at 1.79, Os at 1.88 Å"}], "other_minima": [{"uncorrected_energy_over_this_in_hse06_ev": 0.72, "unpaired_electrons": 4, "carriers": "some trapped elsewhere in the film"}], "unpaired_electrons_tried_in_either_method": [0, 2, 4], "starts": {"HSE06": 2, "r²SCAN": 10}, "largest_force_ev_per_angstrom": 0.018, "relaxed_positions_of_atoms_that_moved_over_0.15_angstrom": {"O33": [10.16, 10.36, 2.99], "O68": [3.28, 6.99, 1.41], "Os108": [10.28, 10.51, 4.95]}}, {"charge": "−1", "unpaired_electrons": 1, "carriers": "on or beside the defect", "lowest_of_the_charges_tried_at_fermi_levels": "above 3.36 eV and below 3.54 eV", "formation_energy_in_r2scan_ev": 10.19, "correction_included_in_hse06_ev": -0.07, "bonds_of_the_added_Os": "O at 1.96, O at 1.98, O at 1.99, O at 2.02, O at 2.04, O at 2.10 Å", "atoms_with_most_spin": [{"atom": "Os108", "spin": 0.75}], "other_minima": [{"uncorrected_energy_over_this_in_hse06_ev": 0.11, "unpaired_electrons": 3, "carriers": "some trapped elsewhere in the film"}], "unpaired_electrons_tried_in_either_method": [1, 3, 5], "starts": {"HSE06": 2, "r²SCAN": 13}, "largest_force_ev_per_angstrom": 0.035, "relaxed_positions_of_atoms_that_moved_over_0.15_angstrom": {"O33": [10.21, 10.36, 2.98], "O38": [9.49, 7.13, 9.88], "O44": [11.2, 8.63, 5.49], "O68": [3.28, 6.99, 1.44], "Os108": [10.37, 10.48, 4.95]}}, {"charge": "−2", "unpaired_electrons": 0, "carriers": "on or beside the defect", "lowest_of_the_charges_tried_at_fermi_levels": "above 3.54 eV", "formation_energy_in_r2scan_ev": 12.9, "correction_included_in_hse06_ev": -0.1, "bonds_of_the_added_Os": "O at 2.00, O at 2.01, O at 2.01, O at 2.04, O at 2.07, O at 2.07 Å", "other_minima": [{"uncorrected_energy_over_this_in_hse06_ev": -0.02, "unpaired_electrons": 2, "carriers": "some trapped elsewhere in the film"}, {"uncorrected_energy_over_this_in_hse06_ev": 0.25, "unpaired_electrons": 4, "carriers": "some trapped elsewhere in the film"}], "unpaired_electrons_tried_in_either_method": [0, 2, 4], "starts": {"HSE06": 3, "r²SCAN": 13}, "largest_force_ev_per_angstrom": 0.023, "relaxed_positions_of_atoms_that_moved_over_0.15_angstrom": {"O8": [6.44, 8.34, 4.43], "O24": [5.52, 10.54, 5.69], "O35": [10.73, 2.69, 7.66], "O44": [11.16, 8.63, 5.39], "O47": [3.44, 1.67, 4.83], "O49": [8.61, 10.15, 5.28], "O63": [10.87, 11.2, 7.01], "O64": [1.84, 10.91, 4.19], "Ti88": [1.74, 0.99, 5.8], "Ti89": [2.55, 5.96, 7.3], "Ti93": [0.99, 9.1, 6.93], "Ti95": [2.52, 9.29, 3.52], "Ti99": [7.04, 10.24, 4.57], "Os108": [10.56, 10.58, 5.06]}}]}